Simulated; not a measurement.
{"material": "amorphous Zr₂Al₂O₇", "defect": "interstitial O", "method": "These results are calculated by density functional theory, in the hybrid HSE06 unless a key names another functional. The film is modelled by 6 periodic cells, with no surface, which were chosen from 8 for a low energy and a wide gap. First the learned potential PET-MAD-S 1.6 quenched them from the melt at about 60 K/ps, with springs to keep hot anions from pairing. r²SCAN then aged each by keeping whichever of over 100 local disturbances lowered it, and r²SCAN+rVV10 relaxed it to zero stress. Plain r²SCAN then relaxed its atoms once more. Each site is a random hollow of a cell. The film only relaxes about the defect, and isn't melted or annealed with it. The search can move the defect by a bond or more, and to another place at each charge. Our plane-wave PAW DFT code relaxed each charge at fixed volume and spin, first in r²SCAN (500 eV) from distorted starts and from the neighbouring charges' structures, and then in HSE06 (450 eV) from the best of those, at Γ. Spin–orbit coupling and zero-point motion are left out. Charged cells have Kumagai and Oba's correction, and vertical levels that of Gake et al., both in our own code, with the film's dielectric constants from perturbation theory in r²SCAN, at Γ in one to three of its cells.", "known_error": "In our tests, mostly on vacancies, H and main-group guests in oxides and nitrides, a site's thermodynamic level in HSE06 moved by 0.05 eV in VASP at the same structures (root mean square), by 0.2 in a cell four times as large, and by 0.2 with 60% more starts, which moved a mean of six sites by 0.1. Most hardly moved, and a few by 1 eV or more. Those starts moved HSE06's vertical levels by 0.4 eV, and formation energies in both HSE06 and r²SCAN by 0.2, apart from two sites in Si₃N₄. Where we compared them, HSE06's gaps of such cells lay from about 1.5 eV under measured ones (SiO₂ and AlN) to about 1 over (Nb₂O₅), so whether a level near an edge is in a real film's gap isn't settled.", "check_against_measurements": "In HSE06, eleven vertical levels in amorphous oxides were 0.9 eV from measured absorption, photoemission and detrapping energies (root mean square), which misses our bar of 0.6, though an absorption also has the attraction that these leave out. The error in a change was 1.2 eV, against 2.1 for predicting none. HSE06's thermodynamic levels in two silicate glasses failed against redox potentials in melts: under 80% of pairs were in order, and changes were worse than predicting none. A melt compensates each charge and these cells don't, and the errors follow the defect's charge, by about 1 eV for each unit.", "definitions": "A level is the Fermi level at which two relaxed charges are equal in energy, whatever barrier lies between them. A vertical level keeps the atoms of its first charge, and has no attraction between electron and hole. Each method's edges are its own highest filled and lowest empty levels of the same cell with nothing added. They can be tail states, and they and the film's own traps can lie on the miscoordinated atoms that a fast quench leaves. U is the level at which a charge gains an electron less that at which it loses one. It is given only at sites where every carrier is on or beside the defect, so its mean needn't be the difference of the mean levels. A carrier counts as spread if under about half of it lies in a sphere of 15 atoms' volume. So small a cell can't hold a shallow, hydrogen-like state. A state with no unpaired electron is spin-restricted. Each method has its own state of each charge, which is the lowest that it found, except that one with a spread carrier has to be 0.7 eV lower to count, and one with a carrier trapped elsewhere 0.5 eV. Charges that weren't tried can be lower, as the film itself can trap further carriers. A bond is any contact within 0.45 Å of the covalent radii's sum that no third atom bridges at over 80°. Formation energies have the Fermi level at the method's own valence edge, and exchange atoms with O₂ molecules. They leave out what the glass itself gained, where undoing the defect shows a gain. An atom's spin or share is that in its Voronoi cell.", "charges_tried": ["+1", "0", "−1", "−2"], "site": "2 of 6", "place_angstrom": [0.55, 9.81, 5.81], "the_host_cells_atoms_by_number_of_bonds_in_r2scan": {"Al": {"4": 7, "5": 10, "6": 3}, "O": {"2": 1, "3": 44, "4": 24, "5": 1}, "Zr": {"5": 1, "6": 4, "7": 10, "8": 5}}, "structure_before_relaxing_made_from_the_r2scan_host": {"lattice_angstrom": [[10.906, -0.056, -0.169], [-0.057, 10.584, 0.031], [-0.17, 0.031, 10.558]], "positions_angstrom": {"Al1": [3.55, 3.93, 9.39], "Al2": [6.1, 5.06, 1.66], "Al3": [6.37, 8.73, 8.16], "Al4": [2.34, 6.41, 5.36], "Al5": [7.37, 2.56, -0.12], "Al6": [3.26, 8.27, 7.89], "Al7": [9.19, 10.02, 7.3], "Al8": [7.34, 7.09, 10.39], "Al9": [6.21, 3.18, 7.43], "Al10": [3.85, 9.82, 2.45], "Al11": [1.69, 1.82, 9.35], "Al12": [5.55, 7.2, 3.31], "Al13": [10.15, 10.46, 10.35], "Al14": [8.52, 5.2, 7.94], "Al15": [10.39, 1.71, 5.35], "Al16": [9.75, 10.48, 2.83], "Al17": [2.32, 9.44, 0.17], "Al18": [3.51, 9.02, 5.2], "Al19": [0.51, 7.87, 9.12], "Al20": [1.7, 11.08, 6.83], "O21": [8.63, 7.05, 11.61], "O22": [9.28, 9.27, 5.56], "O23": [7.06, 4.76, 7.01], "O24": [3.32, 0.02, 4.25], "O25": [10.43, 8.75, 7.73], "O26": [4.67, 5.93, 2.3], "O27": [8.99, 6.41, 6.73], "O28": [6.18, 1.02, -0.25], "O29": [7.41, 1.8, 1.68], "O30": [6.36, 7.21, 7.3], "O31": [5.49, 0.22, 2.3], "O32": [6.04, 6.27, 0.26], "O33": [1.94, 3.55, 8.69], "O34": [9.99, 4.17, 8.03], "O35": [9.24, 3.93, 2.27], "O36": [2.39, 9.46, 6.8], "O37": [4.09, 9.04, 0.71], "O38": [6.7, 1.2, 4.71], "O39": [6.93, 7.88, 4.49], "O40": [4.21, 8.38, 3.57], "O41": [0.64, 4.02, 0.69], "O42": [9.15, 10.62, 1.08], "O43": [0.5, 9.16, -0.08], "O44": [4.7, 9.33, 8.39], "O45": [0.96, 0.86, 5.25], "O46": [6.14, 3.69, 0.49], "O47": [4.06, 6.75, 8.67], "O48": [0.84, 3.34, 3.15], "O49": [7.54, 2.78, 8.6], "O50": [1.65, 8.02, 4.74], "O51": [10.92, 3.38, 5.59], "O52": [9.26, 1.2, 6.61], "O53": [9.32, 6.59, 4.29], "O54": [0.67, 1.4, 7.9], "O55": [0.88, 6.72, 7.64], "O56": [3.35, 5.02, 0.09], "O57": [2.49, 0.24, 9.57], "O58": [-0.05, 6.53, 10.08], "O59": [3.41, 3.38, 2.35], "O60": [6.54, 8.3, 1.95], "O61": [11.32, 0.77, 2.28], "O62": [11.07, 1.51, 10.19], "O63": [7.11, 5.95, 2.95], "O64": [2.27, 8.2, 9.41], "O65": [4.89, 4.11, 8.3], "O66": [5.38, 5.88, 4.95], "O67": [2.07, 9.42, 2.02], "O68": [2.35, 6.92, 1.37], "O69": [2.64, 5.55, 3.83], "O70": [3.66, 2.33, 10.12], "O71": [8.97, 2.99, 10.47], "O72": [9.2, 0.17, 8.93], "O73": [9.46, 1.5, 3.8], "O74": [3.62, 7.45, 6.23], "O75": [7.02, 8.71, 9.83], "O76": [3.27, 2.56, 4.76], "O77": [5.43, 3.31, 5.74], "O78": [3.28, 1.29, 7.22], "O79": [8.42, 4.11, 4.71], "O80": [0.2, 5.95, 2.46], "O81": [8.19, 5.76, 9.53], "O82": [10.3, 8.76, 2.85], "O83": [5.84, 3.52, 2.98], "O84": [8.05, 9.89, 3.18], "O85": [5.15, 9.82, 5.7], "O86": [5.7, 1.45, 7.48], "O87": [7.44, 9.72, 7.21], "O88": [2.92, 5.02, 6.4], "O89": [0.59, 5.84, 5.43], "O90": [3.26, 0.96, 1.84], "Zr91": [4.24, 4.26, 4.19], "Zr92": [4.08, 6.97, 0.2], "Zr93": [8.42, 7.77, 2.87], "Zr94": [4.92, 5.83, 7.11], "Zr95": [7.63, 2.58, 3.56], "Zr96": [2.12, 1.52, 3.42], "Zr97": [1.18, 7.86, 2.78], "Zr98": [10.49, 2.47, 1.46], "Zr99": [7.51, 5.91, 5.24], "Zr100": [4.69, 1.32, 5.65], "Zr101": [6.97, 10.15, 1.22], "Zr102": [7.13, 9.82, 5.18], "Zr103": [10.48, 7.59, 5.98], "Zr104": [9.57, 2.16, 8.51], "Zr105": [4.47, 0.68, 8.89], "Zr106": [0.96, 4.65, 7.22], "Zr107": [4.93, 2.12, 1.46], "Zr108": [10.36, 4.63, 3.93], "Zr109": [2.13, 4.92, 1.82], "Zr110": [9.77, 5.38, 10.95], "O111": [0.55, 9.81, 5.81]}}, "gap_in_hse06_ev": 5.45, "gap_in_r2scan_ev": 4.21, "levels": [{"charges": "+1/0", "above_valence_edge_in_hse06_ev": 0.85, "below_conduction_edge_in_hse06_ev": 4.6, "above_valence_edge_in_r2scan_ev": 0.13}, {"charges": "0/−1", "above_valence_edge_in_hse06_ev": 2.65, "below_conduction_edge_in_hse06_ev": 2.8, "above_valence_edge_in_r2scan_ev": 1.53}, {"charges": "−1/−2", "above_valence_edge_in_hse06_ev": 2.12, "below_conduction_edge_in_hse06_ev": 3.33, "above_valence_edge_in_r2scan_ev": 1.44}, {"charges": "0/−2", "above_valence_edge_in_hse06_ev": 2.38, "below_conduction_edge_in_hse06_ev": 3.06, "above_valence_edge_in_r2scan_ev": 1.49}], "vertical_levels": [{"from_charge": "+1", "to_charge": "0", "above_valence_edge_in_hse06_ev": 2.47, "below_conduction_edge_in_hse06_ev": 2.97}, {"from_charge": "−1", "to_charge": "0", "above_valence_edge_in_hse06_ev": 0.01, "below_conduction_edge_in_hse06_ev": 5.43}, {"from_charge": "−1", "to_charge": "−2", "above_valence_edge_in_hse06_ev": 3.94, "below_conduction_edge_in_hse06_ev": 1.51}, {"from_charge": "−2", "to_charge": "−1", "above_valence_edge_in_hse06_ev": 0.62, "below_conduction_edge_in_hse06_ev": 4.82}], "u_by_charge_in_hse06_ev": {"0": 1.8, "−1": -0.53}, "states_in_hse06": [{"charge": "+1", "unpaired_electrons": 1, "carriers": "on or beside the defect", "lowest_of_the_charges_tried_at_fermi_levels": "below 0.85 eV", "formation_energy_in_hse06_ev": -0.14, "formation_energy_in_r2scan_ev": 0.47, "correction_included_in_hse06_ev": 0.18, "bonds_of_the_added_O": "O at 1.32, Al at 2.15, Zr at 2.41 Å", "O_atoms_that_moved_over_1.2_angstrom_and_may_have_moved_the_defect": 1, "new_bonds_between_anions": ["O22–O111 at 1.32 Å"], "atoms_with_most_spin": [{"atom": "O111", "spin": 0.54}, {"atom": "O22", "spin": 0.32, "from_the_added_atom_angstrom": 1.3, "bonds": "O at 1.32, Zr at 2.26, Zr at 2.37 Å"}], "unpaired_electrons_tried_in_either_method": [1, 3], "starts": {"HSE06": 1, "r²SCAN": 24}, "largest_force_ev_per_angstrom": 0.014, "relaxed_positions_of_atoms_that_moved_over_0.15_angstrom": {"Al3": [6.39, 8.62, 7.94], "Al7": [9.08, 10.08, 7.56], "Al12": [5.39, 7.0, 3.49], "O21": [8.66, 6.82, 11.67], "O22": [9.16, 9.18, 5.4], "O30": [6.34, 7.19, 6.94], "O39": [6.84, 7.93, 4.35], "O42": [9.25, 10.86, 1.18], "O60": [7.01, 8.44, 1.38], "O72": [9.13, 0.25, 9.11], "O75": [7.29, 8.52, 9.4], "O82": [10.23, 8.73, 2.57], "O87": [7.46, 9.69, 7.0], "Zr99": [7.49, 6.04, 5.31], "Zr101": [7.12, 10.38, 1.2], "Zr102": [6.93, 9.9, 5.03], "O111": [-0.63, 9.6, 4.97]}}, {"charge": "0", "unpaired_electrons": 0, "carriers": "on or beside the defect", "lowest_of_the_charges_tried_at_fermi_levels": "above 0.85 eV and below 2.38 eV", "formation_energy_in_hse06_ev": 0.71, "formation_energy_in_r2scan_ev": 0.6, "bonds_of_the_added_O": "O at 1.43, Al at 2.08, Zr at 2.22 Å", "O_atoms_that_moved_over_1.2_angstrom_and_may_have_moved_the_defect": 1, "new_bonds_between_anions": ["O22–O111 at 1.43 Å"], "other_minima": [{"uncorrected_energy_over_this_in_hse06_ev": 0.52, "unpaired_electrons": 0}, {"uncorrected_energy_over_this_in_hse06_ev": 1.3, "unpaired_electrons": 2}], "unpaired_electrons_tried_in_either_method": [0, 2], "starts": {"HSE06": 3, "r²SCAN": 23}, "largest_force_ev_per_angstrom": 0.051, "relaxed_positions_of_atoms_that_moved_over_0.15_angstrom": {"Al3": [6.38, 8.62, 7.97], "Al7": [9.1, 10.07, 7.42], "Al12": [5.4, 6.99, 3.49], "Al16": [9.85, 10.4, 3.01], "O21": [8.64, 6.76, 11.67], "O22": [9.08, 9.28, 5.59], "O30": [6.33, 7.2, 6.94], "O39": [6.84, 7.92, 4.34], "O42": [9.27, 10.85, 1.19], "O45": [1.09, 1.06, 5.31], "O60": [7.02, 8.43, 1.39], "O61": [11.38, 0.73, 2.44], "O75": [7.26, 8.5, 9.42], "O82": [10.23, 8.69, 2.44], "O87": [7.38, 9.76, 7.06], "Zr99": [7.52, 6.06, 5.32], "Zr101": [7.15, 10.37, 1.22], "Zr102": [6.97, 9.87, 5.06], "O111": [-0.62, 9.59, 5.03]}}, {"charge": "−1", "unpaired_electrons": 1, "carriers": "on or beside the defect", "formation_energy_in_hse06_ev": 3.36, "formation_energy_in_r2scan_ev": 2.14, "correction_included_in_hse06_ev": 0.04, "bonds_of_the_added_O": "Al at 1.88, Al at 1.90, Zr at 2.26 Å", "O_atoms_that_moved_over_1.2_angstrom_and_may_have_moved_the_defect": 1, "atoms_with_most_spin": [{"atom": "O25", "spin": 0.56, "from_the_added_atom_angstrom": 2.1, "bonds": "Al at 1.88, Al at 1.98, Zr at 2.18 Å"}, {"atom": "O111", "spin": 0.43}], "unpaired_electrons_tried_in_either_method": [1], "starts": {"HSE06": 1, "r²SCAN": 17}, "largest_force_ev_per_angstrom": 0.039, "relaxed_positions_of_atoms_that_moved_over_0.15_angstrom": {"Al20": [1.53, 10.88, 6.91], "O22": [9.07, 9.09, 5.55], "O25": [9.85, 8.29, 8.05], "O27": [8.95, 6.27, 6.66], "O36": [2.6, 9.45, 6.74], "O50": [1.78, 8.01, 4.67], "O54": [0.63, 1.58, 7.86], "O58": [0.06, 6.47, 10.21], "O111": [0.12, 9.63, 7.12]}}, {"charge": "−2", "unpaired_electrons": 0, "lowest_of_the_charges_tried_at_fermi_levels": "above 2.38 eV", "formation_energy_in_hse06_ev": 5.47, "formation_energy_in_r2scan_ev": 3.57, "correction_included_in_hse06_ev": 0.29, "bonds_of_the_added_O": "Al at 1.78, Al at 1.85, Zr at 2.23 Å", "O_atoms_that_moved_over_1.2_angstrom_and_may_have_moved_the_defect": 1, "unpaired_electrons_tried_in_either_method": [0], "starts": {"HSE06": 2, "r²SCAN": 10}, "largest_force_ev_per_angstrom": 0.018, "relaxed_positions_of_atoms_that_moved_over_0.15_angstrom": {"Al7": [9.28, 9.82, 7.35], "Al11": [1.56, 1.83, 9.16], "Al19": [0.35, 7.84, 9.15], "Al20": [1.47, 10.81, 6.8], "O22": [9.04, 9.02, 5.56], "O25": [9.69, 8.13, 8.1], "O27": [8.95, 6.18, 6.6], "O30": [6.35, 7.23, 7.48], "O36": [2.63, 9.45, 6.69], "O50": [1.84, 7.99, 4.63], "O54": [0.56, 1.6, 7.73], "O58": [0.08, 6.52, 10.27], "O64": [2.17, 8.26, 9.31], "O70": [3.83, 2.35, 10.15], "O78": [3.13, 1.22, 7.27], "Zr100": [4.56, 1.24, 5.73], "Zr103": [10.39, 7.59, 6.16], "O111": [0.15, 9.66, 7.04]}}]}